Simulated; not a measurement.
{"formula": "Ca2Ag2Al", "space_group": "Immm", "property": "Bader charges", "method": {"name": "r²SCAN, with Bader's analysis of the density", "program": "our DFT code", "known_error": "In our tests on over 100 crystals, our DFT code's and VASP's mean charges of an element differed by 0.01 e in the median, and by about 0.3 e at most, in perchlorates, where our DFT code's match a calculation with all the electrons."}, "notes": ["A Bader charge is not an oxidation state: in a salt it's usually smaller, and in an alloy it also counts how the atoms share the space.", "Our own script averages the atoms' charges, and gives any maximum of the density on a bond between two like atoms of a non-metal or metalloid to those atoms.", "Electrons between the atoms, as in an electride, count as an atom's unless the density has a maximum there."], "structure": {"cell": {"a": 4.466, "b": 5.848, "c": 9.167}, "sites": [["Ca", "4i", 0, 0, 0.3023], ["Ag", "4g", 0, 0.2574, 0], ["Al", "2b", 0, 0.5, 0.5]], "relaxed_in": "r²SCAN", "starting_structure": "a calculated one from the Alexandria database"}, "values": {"mean_charges_e": {"Ca": 1.36, "Ag": -1.32, "Al": -0.08}, "mean_basin_volumes_Å3": {"Ca": 15.5, "Ag": 31.2, "Al": 26.4}}, "ground_state": {"method": "r²SCAN", "program": "our DFT code", "energy_above_hull_meV_per_atom": 0, "magnetic_order": "none"}, "run_times": {"this_property": ["Our DFT code, r²SCAN single point with Bader charges (5 atoms, 784 k-points): 13 s on 4 vCPUs (AMD EPYC)."]}}